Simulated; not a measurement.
{"formula": "Li2MgHfO4", "space_group": "I-4m2", "property": "Bader charges", "method": {"name": "r²SCAN, with Bader's analysis of the density", "program": "our DFT code", "known_error": "In our tests on over 100 crystals, our DFT code's and VASP's mean charges of an element differed by 0.01 e in the median, and by about 0.3 e at most, in perchlorates, where our DFT code's match a calculation with all the electrons."}, "notes": ["Sites are numbered by element in the order of the structure's list, and are given only where an element's atoms differ by 0.05 e or more.", "A Bader charge is not an oxidation state: in a salt it's usually smaller, and in an alloy it also counts how the atoms share the space.", "Our own script averages the atoms' charges, and gives any maximum of the density on a bond between two like atoms of a non-metal or metalloid to those atoms.", "The values leave out spin–orbit coupling.", "The remaining notes are on the crystal's structure and ground state.", "The gap in r²SCAN is typically 20 to 30% too narrow, by our tests."], "values": {"mean_charges_e": {"Li": 0.9, "Mg": 1.75, "Hf": 2.66, "O": -1.55}, "charges_of_unlike_sites_e": {"O1": -1.52, "O2": -1.58}, "mean_basin_volumes_Å3": {"Li": 3.0, "Mg": 4.5, "Hf": 9.7, "O": 14.5}}, "structure": {"cell": {"a": 4.178, "c": 8.976}, "sites": [["Li", "2a", 0, 0, 0], ["Li", "2c", 0, 0.5, 0.25], ["Mg", "2b", 0, 0, 0.5], ["Hf", "2d", 0, 0.5, 0.75], ["O", "4e", 0, 0, 0.2631], ["O", "4f", 0, 0.5, 0.5206]], "relaxed_in": "r²SCAN", "starting_structure": "a calculated one, made by putting other elements into a structure from the Materials Project or the Crystallography Open Database and relaxing it with the learned potential PET-OMat"}, "ground_state": {"method": "r²SCAN", "program": "our DFT code", "energy_above_hull_meV_per_atom": 13, "magnetic_order": "none"}, "run_times": {"this_property": ["Our DFT code, r²SCAN single point with Bader charges (8 atoms, 600 k-points): 18 s on 4 vCPUs (Intel Xeon)."]}}